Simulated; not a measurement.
{"formula": "Hg3CdS4", "space_group": "Pmn2_1", "property": "self-trapping of a carrier as a small polaron", "of": {"carrier": "electron"}, "method": {"name": "r²SCAN+rVV10 supercell at one k-point, searched from several distortions in PBEsol, with the carrier's self-interaction avoided by taking its energy from an orbital of the distorted, neutral cell and its forces from a run with a twentieth of it", "program": "VASP 6.6.1, with our DFT code for the permittivities", "known_error": "In 34 cases in oxides and halides, of which only three were free holes, it agreed with measurement on whether a carrier traps itself."}, "notes": ["A starting distortion around a single atom was calculated for Hg, and for no other element.", "Only a few of the crystal's bonds and sites were distorted, so a trap elsewhere isn't ruled out.", "The values leave out spin–orbit coupling."], "caution": "Some of these results are doubtful; see the notes after them.", "structure": {"cell": {"a": 8.323, "b": 7.209, "c": 6.791}, "sites": [["Hg", "2a", 0, 0.1672, 0], ["Hg", "4b", 0.2497, 0.3333, 0.4999], ["Cd", "2a", 0, 0.8327, 0.4997], ["S", "2a", 0, 0.1641, 0.6231], ["S", "2a", 0, 0.8332, 0.1262], ["S", "4b", 0.2486, 0.6673, 0.6229]], "relaxed_in": "r²SCAN+rVV10", "starting_structure": "a calculated one from the Alexandria database"}, "values": {"trapping_energy_eV": 0.0}, "ground_state": {"method": "r²SCAN+rVV10", "program": "our DFT code", "energy_above_hull_meV_per_atom": 36, "magnetic_order": "none"}, "notes_on_the_results": {"notes": ["The supercell has 48 atoms, and its images lie 9.9 Å apart. In that cell, at one mean-value k-point, away from Γ, VASP relaxed three starting distortions with PBEsol, in which none bound the electron, and then the likeliest of them with r²SCAN+rVV10. In r²SCAN+rVV10, at that k-point, the undistorted cell's lowest empty orbital is 56% on S, 38% on Hg and 6% on Cd, counting only what lies within spheres about the atoms, which would miss much of it if it is s-like.", "No self-trapped electron was found. From the likeliest starting structure it spread too far to count as localised in both functionals, even when the forces that it exerts on the atoms were artificially increased. So the trapping energy is given as 0. A large polaron, wider than the cell, isn't ruled out.", "Another form of this crystal is 1 meV per atom lower, so this one may be unstable to a distortion that this supercell can't hold.", "The remaining notes are on the crystal's structure and ground state.", "In r²SCAN+rVV10, a gap as narrow as this crystal's is often half the real one, or less."]}, "run_times": {"this_property": ["Our DFT code, r²SCAN single point, 2 runs (16 atoms): 17 s (24 k-points) and 50 s (96 k-points) on 4 vCPUs (AMD EPYC).", "Our DFT code, r²SCAN single point with band energies (16 atoms, 72 k-points, bands at 93 k-points): 28 s on 16 vCPUs (AMD EPYC).", "Our DFT code, r²SCAN single point with band energies (16 atoms, 72 k-points, bands at 4 k-points): 35 s on 4 vCPUs (AMD EPYC).", "Our DFT code, r²SCAN DFPT permittivity and Born charges with their ground state (16 atoms, 24 k-points): 4.3 min on 16 vCPUs (AMD EPYC).", "Our DFT code, r²SCAN DFPT Γ-point phonons with their ground state (16 atoms, 24 k-points): 37 min on 16 vCPUs (AMD EPYC).", "pydefect, finite-size charge corrections: 2 s on 4 vCPUs (AMD EPYC)."]}}